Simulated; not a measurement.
{"material": "amorphous ZrO₂ on GaSb", "family": "amorphous insulators on silicon, germanium and other cubic channels", "design": {"channel": "GaSb", "host": "Zr", "guest": null, "share": 0.3, "nitrogen": 0}, "what": "one periodic stack of amorphous ZrO₂ and GaSb(001), with two interfaces", "formula": "Ga48Zr50O112Sb40", "method": "A stack is periodic, with two abrupt interfaces on GaSb(001), and has no native oxide, interlayer, hydrogen or fixed charge. Both of the channel's faces end in Ga. The insulator has just enough extra anions to take the electrons of the faces' cut bonds. The insulator was melted and quenched between the faces by the learned potential PET-MAD, with every mass set to 25 u, under restraints that keep the channel whole, its back bonds free of anions, the anions apart and the film unpolarised. Then r²SCAN relaxed it for up to about eight steps at one k-point, with the channel's inner planes held, and lined up the two sides by the potentials at their atoms. The insulator's edges are medians over 6 cells of the glass alone, which PET-MAD quenched and r²SCAN relaxed. They are from PBE0 with 1/ε∞ of exact exchange, in one snapshot of PET-MAD's zero-point and 300 K vibrations. The channel's edges are HSE06's at r²SCAN's lattice, with the valence edge raised as spin–orbit coupling raises r²SCAN's. The code is our DFT code, but for the channel's lattice and spin–orbit shift and the glass's ε∞, which are VASP's.", "check_against_measurements": {"summary": "This method failed its check, against internal photoemission from one group on 12 channels and photoemission from seven groups on silicon. Between channels, a change in the insulator's conduction edge over the channel's valence edge was 0.68 eV off (root mean square), where 0.5 was allowed and predicting no change gives 0.70. A change of insulator was 0.69 eV off for electrons, against 0.64, and 0.87 for holes, against 0.92. Without silica, both were about twice as far off as predicting no change. Against internal photoemission, the conduction edges of insulators other than silica lay 0.5 eV too low on silicon, on average, and 0.5 eV too high on germanium. Barriers for holes were 0.7 eV too high on average, and Al₂O₃'s and HfO₂'s on silicon 0.9 to 2.3 eV too high. Nine of the alloy channels weren't compared, SiGe among them. The channel's gap, which the barrier for electrons subtracts, is unchecked, as are the density, the permittivity and the bonds.", "properties": {}}, "caveats": ["The potential feels no long-range field, and it sets where the ions near the interface end up, and so the interface's dipole. Melting eight pairs again in r²SCAN moved their mean barriers by up to 0.7 eV, and the standard errors leave that out.", "A stack has a gap if r²SCAN gives it over 0.3 eV at its one k-point. The others are averaged in, and the mean is unsound if they are the majority.", "By our own rule, a cell is partly crystallised if its cations' strongest Bragg peak is over half a perfect crystal's. Glassy ones have 0.15 to 0.4 of it, and some lie between.", "The hybrid's gaps of these glasses can miss those of real films by about 2 eV either way. Silica's is 9.9 eV against a measured 8.9 (Afanas'ev and Stesmans, 2000)."], "this_stack": {"electron_barrier_ev": 1.93, "hole_barrier_ev": 3.001, "r2scan_gap_at_one_k_point_ev": 1.139}, "mean_of_all_stacks": {"electron_barrier_ev": 1.634, "hole_barrier_ev": 3.298, "percent_with_a_gap": 100.0}, "partly_crystallised": false, "strongest_bragg_peak_of_the_cations": 0.203, "mean_atom_of_the_channel_faces": {"bonds_to_insulator_anions": 1.938, "bonds_to_insulator_cations": 0.0, "bonds_along_the_face": 0.0, "share_with_under_four_bonds": 0.062}, "largest_force_left_ev_angstrom": 0.054, "quench_ps": 13.8, "structure_from_learned_potential": {"lattice_angstrom": [[12.272, 0.0, 0.0], [0.0, 12.272, 0.0], [0.0, 0.0, 32.136]], "sites_fractional": [["Ga", 0.9886, 0.985, 0.4697], ["Ga", 0.2846, 0.293, 0.4655], ["Ga", 0.0159, 0.5192, 0.4866], ["Ga", 0.202, 0.725, 0.4861], ["Ga", 0.5484, 0.0351, 0.4845], ["Ga", 0.7232, 0.251, 0.481], ["Ga", 0.4779, 0.4734, 0.474], ["Ga", 0.7727, 0.7935, 0.4777], ["Sb", 0.1195, 0.3873, 0.4302], ["Sb", 0.3857, 0.1227, 0.4347], ["Sb", 0.1274, 0.8669, 0.4279], ["Sb", 0.3683, 0.6331, 0.4364], ["Sb", 0.622, 0.3758, 0.4266], ["Sb", 0.8753, 0.1404, 0.4328], ["Sb", 0.6268, 0.8884, 0.4297], ["Sb", 0.8742, 0.6286, 0.4367], ["Ga", 0.002, 0.2531, 0.3826], ["Ga", 0.254, 0.001, 0.3836], ["Ga", 0.9954, 0.7443, 0.3826], ["Ga", 0.2542, 0.5065, 0.3833], ["Ga", 0.4979, 0.2464, 0.381], ["Ga", 0.757, 0.0084, 0.3828], ["Ga", 0.499, 0.7521, 0.3851], ["Ga", 0.7553, 0.5071, 0.3838], ["Sb", 0.125, 0.125, 0.3341], ["Sb", 0.375, 0.375, 0.3341], ["Sb", 0.125, 0.625, 0.3341], ["Sb", 0.375, 0.875, 0.3341], ["Sb", 0.625, 0.125, 0.3341], ["Sb", 0.875, 0.375, 0.3341], ["Sb", 0.625, 0.625, 0.3341], ["Sb", 0.875, 0.875, 0.3341], ["Ga", 0.0, 0.0, 0.2864], ["Ga", 0.25, 0.25, 0.2864], ["Ga", 0.0, 0.5, 0.2864], ["Ga", 0.25, 0.75, 0.2864], ["Ga", 0.5, 0.0, 0.2864], ["Ga", 0.75, 0.25, 0.2864], ["Ga", 0.5, 0.5, 0.2864], ["Ga", 0.75, 0.75, 0.2864], ["Sb", 0.125, 0.375, 0.2387], ["Sb", 0.375, 0.125, 0.2387], ["Sb", 0.125, 0.875, 0.2387], ["Sb", 0.375, 0.625, 0.2387], ["Sb", 0.625, 0.375, 0.2387], ["Sb", 0.875, 0.125, 0.2387], ["Sb", 0.625, 0.875, 0.2387], ["Sb", 0.875, 0.625, 0.2387], ["Ga", 0.0, 0.25, 0.1909], ["Ga", 0.25, 0.0, 0.1909], ["Ga", 0.0, 0.75, 0.1909], ["Ga", 0.25, 0.5, 0.1909], ["Ga", 0.5, 0.25, 0.1909], ["Ga", 0.75, 0.0, 0.1909], ["Ga", 0.5, 0.75, 0.1909], ["Ga", 0.75, 0.5, 0.1909], ["Sb", 0.125, 0.125, 0.1432], ["Sb", 0.375, 0.375, 0.1432], ["Sb", 0.125, 0.625, 0.1432], ["Sb", 0.375, 0.875, 0.1432], ["Sb", 0.625, 0.125, 0.1432], ["Sb", 0.875, 0.375, 0.1432], ["Sb", 0.625, 0.625, 0.1432], ["Sb", 0.875, 0.875, 0.1432], ["Ga", 0.0016, 0.9988, 0.097], ["Ga", 0.2488, 0.2491, 0.0939], ["Ga", 0.9999, 0.5011, 0.0937], ["Ga", 0.2522, 0.7481, 0.0965], ["Ga", 0.5054, 0.0022, 0.0915], ["Ga", 0.7522, 0.2423, 0.0966], ["Ga", 0.5027, 0.5051, 0.0963], ["Ga", 0.7495, 0.7458, 0.0899], ["Sb", 0.125, 0.3745, 0.0449], ["Sb", 0.3777, 0.133, 0.0438], ["Sb", 0.1314, 0.8782, 0.0507], ["Sb", 0.3876, 0.6399, 0.0479], ["Sb", 0.6241, 0.3696, 0.0525], ["Sb", 0.8758, 0.1145, 0.0488], ["Sb", 0.6321, 0.884, 0.0384], ["Sb", 0.8735, 0.6084, 0.0409], ["Ga", 0.9921, 0.2433, 0.0009], ["Ga", 0.2682, 0.9848, 0.0007], ["Ga", 0.9917, 0.7671, 0.0055], ["Ga", 0.2754, 0.4967, 0.0064], ["Ga", 0.4727, 0.2946, 0.9994], ["Ga", 0.7917, 0.9807, 0.9885], ["Ga", 0.4727, 0.7936, 0.9932], ["Ga", 0.7837, 0.4137, 0.0002], ["O", 0.3836, 0.158, 0.804], ["O", 0.0759, 0.0737, 0.7545], ["O", 0.9634, 0.8046, 0.5686], ["Zr", 0.6699, 0.4568, 0.5651], ["O", 0.4937, 0.9563, 0.5268], ["O", 0.5335, 0.0816, 0.7323], ["O", 0.4018, 0.5934, 0.5797], ["Zr", 0.1689, 0.3939, 0.6195], ["O", 0.1754, 0.3714, 0.6831], ["Zr", 0.8682, 0.1765, 0.9186], ["O", 0.8741, 0.8722, 0.6982], ["O", 0.4304, 0.5324, 0.6649], ["O", 0.4105, 0.1717, 0.6718], ["O", 0.2621, 0.1654, 0.741], ["Zr", 0.4571, 0.2818, 0.8372], ["Zr", 0.9663, 0.1251, 0.8067], ["O", 0.3411, 0.7783, 0.8961], ["O", 0.2439, 0.5671, 0.9563], ["Zr", 0.9015, 0.4105, 0.7565], ["O", 0.6378, 0.145, 0.5076], ["O", 0.8649, 0.0414, 0.7699], ["Zr", 0.4244, 0.2117, 0.7382], ["O", 0.2391, 0.911, 0.806], ["Zr", 0.5647, 0.1003, 0.6677], ["Zr", 0.5989, 0.7234, 0.7453], ["O", 0.4803, 0.9515, 0.8894], ["O", 0.916, 0.8308, 0.8532], ["O", 0.9215, 0.4937, 0.8909], ["Zr", 0.7422, 0.2724, 0.8299], ["O", 0.185, 0.8688, 0.7307], ["O", 0.9611, 0.4255, 0.5242], ["O", 0.3663, 0.3941, 0.9779], ["O", 0.2531, 0.0697, 0.8691], ["O", 0.0087, 0.7163, 0.6915], ["Zr", 0.8127, 0.2036, 0.6709], ["O", 0.1831, 0.0234, 0.5943], ["O", 0.1769, 0.3349, 0.914], ["O", 0.1259, 0.7647, 0.6166], ["Zr", 0.7132, 0.8572, 0.6776], ["Zr", 0.5878, 0.5445, 0.8272], ["O", 0.2557, 0.5633, 0.8813], ["O", 0.3686, 0.3766, 0.5003], ["Zr", 0.2133, 0.8057, 0.6711], ["Zr", 0.9589, 0.827, 0.9172], ["O", 0.0157, 0.1607, 0.9534], ["O", 0.0624, 0.0082, 0.8353], ["O", 0.79, 0.419, 0.6125], ["O", 0.0717, 0.9159, 0.6683], ["Zr", 0.1244, 0.2216, 0.7119], ["Zr", 0.9347, 0.3657, 0.5795], ["O", 0.5734, 0.269, 0.6997], ["O", 0.7546, 0.0619, 0.9385], ["O", 0.0674, 0.6973, 0.872], ["Zr", 0.1116, 0.8894, 0.5657], ["O", 0.5572, 0.7397, 0.684], ["Zr", 0.2403, 0.6431, 0.5888], ["O", 0.5312, 0.7335, 0.9461], ["O", 0.6791, 0.8644, 0.8896], ["O", 0.9545, 0.9929, 0.9117], ["Zr", 0.4847, 0.3727, 0.6587], ["O", 0.9035, 0.2836, 0.8096], ["O", 0.5737, 0.7737, 0.594], ["Zr", 0.6954, 0.0404, 0.7601], ["Zr", 0.6394, 0.383, 0.7409], ["O", 0.4533, 0.7671, 0.7676], ["O", 0.3412, 0.3517, 0.6161], ["O", 0.8621, 0.0981, 0.5406], ["Zr", 0.7877, 0.5731, 0.9106], ["O", 0.6983, 0.0035, 0.5735], ["Zr", 0.267, 0.5259, 0.817], ["Zr", 0.0209, 0.9289, 0.7274], ["Zr", 0.3098, 0.0684, 0.6348], ["O", 0.5383, 0.387, 0.5976], ["O", 0.3362, 0.7406, 0.6288], ["O", 0.0168, 0.4583, 0.6152], ["O", 0.2863, 0.3624, 0.8438], ["O", 0.0781, 0.267, 0.5886], ["O", 0.7497, 0.6926, 0.6977], ["O", 0.6299, 0.5391, 0.8906], ["O", 0.8436, 0.7139, 0.9275], ["O", 0.675, 0.1861, 0.6299], ["O", 0.9759, 0.1585, 0.6781], ["Zr", 0.7726, 0.5357, 0.6589], ["O", 0.4995, 0.3282, 0.7775], ["Zr", 0.7389, 0.1633, 0.5684], ["O", 0.803, 0.6308, 0.8491], ["O", 0.6325, 0.4623, 0.6855], ["O", 0.7176, 0.4682, 0.9538], ["O", 0.7504, 0.5809, 0.5426], ["O", 0.5722, 0.2743, 0.9586], ["O", 0.869, 0.3059, 0.9752], ["Zr", 0.2823, 0.5046, 0.6986], ["O", 0.1773, 0.1618, 0.6551], ["O", 0.0248, 0.3191, 0.7424], ["O", 0.7942, 0.8471, 0.6185], ["Zr", 0.1181, 0.3227, 0.8558], ["O", 0.0939, 0.4702, 0.8319], ["O", 0.7457, 0.316, 0.5367], ["O", 0.6417, 0.5839, 0.6147], ["O", 0.1465, 0.8792, 0.894], ["O", 0.3825, 0.3671, 0.7089], ["O", 0.8056, 0.1192, 0.8573], ["O", 0.9665, 0.9803, 0.6037], ["O", 0.7397, 0.8087, 0.534], ["O", 0.3644, 0.8905, 0.9717], ["O", 0.8733, 0.5255, 0.7095], ["O", 0.4604, 0.0573, 0.6079], ["O", 0.5762, 0.1703, 0.8613], ["Zr", 0.7591, 0.7945, 0.8351], ["O", 0.6063, 0.3739, 0.8447], ["O", 0.2238, 0.7782, 0.5409], ["Zr", 0.9561, 0.8017, 0.638], ["Zr", 0.9696, 0.5828, 0.8436], ["Zr", 0.2021, 0.6918, 0.9145], ["Zr", 0.2314, 0.0814, 0.8014], ["Zr", 0.6175, 0.3715, 0.9137], ["O", 0.7624, 0.298, 0.8965], ["O", 0.1301, 0.2088, 0.8116], ["Zr", 0.8933, 0.6876, 0.7342], ["O", 0.21, 0.5551, 0.6421], ["O", 0.6545, 0.8871, 0.7353], ["O", 0.8703, 0.9057, 0.4883], ["O", 0.8548, 0.6508, 0.6249], ["O", 0.6836, 0.9605, 0.8188], ["Zr", 0.4861, 0.6695, 0.634], ["O", 0.0023, 0.8134, 0.7744], ["O", 0.2478, 0.4978, 0.7585], ["Zr", 0.0919, 0.8396, 0.8286], ["O", 0.9406, 0.5686, 0.7813], ["O", 0.052, 0.9784, 0.5213], ["O", 0.7964, 0.3228, 0.7138], ["Zr", 0.5535, 0.9356, 0.5827], ["O", 0.7615, 0.7426, 0.7766], ["O", 0.5949, 0.7143, 0.8386], ["O", 0.1165, 0.6153, 0.5046], ["O", 0.2293, 0.4807, 0.5669], ["O", 0.8773, 0.2115, 0.6094], ["Zr", 0.8562, 0.9344, 0.5544], ["O", 0.5971, 0.9474, 0.6495], ["O", 0.0732, 0.7434, 0.9552], ["Zr", 0.2925, 0.7766, 0.7649], ["O", 0.2114, 0.6936, 0.8086], ["Zr", 0.3045, 0.4285, 0.9154], ["O", 0.2774, 0.6847, 0.7112], ["Zr", 0.3944, 0.4357, 0.5641], ["Zr", 0.0424, 0.122, 0.6185], ["Zr", 0.0963, 0.0643, 0.9039], ["O", 0.7504, 0.413, 0.7883], ["Zr", 0.3168, 0.9442, 0.9055], ["O", 0.6834, 0.198, 0.78], ["Zr", 0.7355, 0.7036, 0.5829], ["O", 0.736, 0.0749, 0.6961], ["O", 0.9015, 0.8755, 0.979], ["Zr", 0.5263, 0.7907, 0.8903], ["O", 0.4312, 0.5344, 0.8261], ["O", 0.2183, 0.0301, 0.9485], ["Zr", 0.6618, 0.032, 0.8752], ["O", 0.0068, 0.1962, 0.8761], ["O", 0.5378, 0.4811, 0.5261], ["O", 0.4477, 0.3609, 0.8965], ["O", 0.6038, 0.5589, 0.7635], ["O", 0.3115, 0.9371, 0.6658]]}, "structure_after_r2scan": {"lattice_angstrom": [[12.272, 0.0, 0.0], [0.0, 12.272, 0.0], [0.0, 0.0, 32.136]], "sites_fractional": [["Ga", 0.9836, 0.9808, 0.469], ["Ga", 0.279, 0.2891, 0.4635], ["Ga", 0.0156, 0.5137, 0.4864], ["Ga", 0.1994, 0.7198, 0.4856], ["Ga", 0.5419, 0.0328, 0.4833], ["Ga", 0.7186, 0.2473, 0.4803], ["Ga", 0.4736, 0.4696, 0.4731], ["Ga", 0.7687, 0.7873, 0.4757], ["Sb", 0.1171, 0.3869, 0.4288], ["Sb", 0.3823, 0.1207, 0.4337], ["Sb", 0.1244, 0.8637, 0.428], ["Sb", 0.3666, 0.6316, 0.4372], ["Sb", 0.6198, 0.3747, 0.4266], ["Sb", 0.8733, 0.1395, 0.4338], ["Sb", 0.6247, 0.8876, 0.4292], ["Sb", 0.874, 0.6252, 0.4369], ["Ga", 0.9996, 0.251, 0.3823], ["Ga", 0.2511, 0.9978, 0.3834], ["Ga", 0.9935, 0.7421, 0.3824], ["Ga", 0.2545, 0.5067, 0.383], ["Ga", 0.4965, 0.2451, 0.3808], ["Ga", 0.7561, 0.0077, 0.3828], ["Ga", 0.4976, 0.7512, 0.3849], ["Ga", 0.7545, 0.5057, 0.3835], ["Sb", 0.125, 0.125, 0.3341], ["Sb", 0.375, 0.375, 0.3341], ["Sb", 0.125, 0.625, 0.3341], ["Sb", 0.375, 0.875, 0.3341], ["Sb", 0.625, 0.125, 0.3341], ["Sb", 0.875, 0.375, 0.3341], ["Sb", 0.625, 0.625, 0.3341], ["Sb", 0.875, 0.875, 0.3341], ["Ga", 0.0, 0.0, 0.2864], ["Ga", 0.25, 0.25, 0.2864], ["Ga", 0.0, 0.5, 0.2864], ["Ga", 0.25, 0.75, 0.2864], ["Ga", 0.5, 0.0, 0.2864], ["Ga", 0.75, 0.25, 0.2864], ["Ga", 0.5, 0.5, 0.2864], ["Ga", 0.75, 0.75, 0.2864], ["Sb", 0.125, 0.375, 0.2387], ["Sb", 0.375, 0.125, 0.2387], ["Sb", 0.125, 0.875, 0.2387], ["Sb", 0.375, 0.625, 0.2387], ["Sb", 0.625, 0.375, 0.2387], ["Sb", 0.875, 0.125, 0.2387], ["Sb", 0.625, 0.875, 0.2387], ["Sb", 0.875, 0.625, 0.2387], ["Ga", 0.0, 0.25, 0.1909], ["Ga", 0.25, 0.0, 0.1909], ["Ga", 0.0, 0.75, 0.1909], ["Ga", 0.25, 0.5, 0.1909], ["Ga", 0.5, 0.25, 0.1909], ["Ga", 0.75, 0.0, 0.1909], ["Ga", 0.5, 0.75, 0.1909], ["Ga", 0.75, 0.5, 0.1909], ["Sb", 0.125, 0.125, 0.1432], ["Sb", 0.375, 0.375, 0.1432], ["Sb", 0.125, 0.625, 0.1432], ["Sb", 0.375, 0.875, 0.1432], ["Sb", 0.625, 0.125, 0.1432], ["Sb", 0.875, 0.375, 0.1432], ["Sb", 0.625, 0.625, 0.1432], ["Sb", 0.875, 0.875, 0.1432], ["Ga", 0.0014, 0.9986, 0.0966], ["Ga", 0.2473, 0.2495, 0.0937], ["Ga", 0.9995, 0.5003, 0.0935], ["Ga", 0.2518, 0.7483, 0.0962], ["Ga", 0.5049, 0.0027, 0.0916], ["Ga", 0.7512, 0.2421, 0.0961], ["Ga", 0.5032, 0.5054, 0.0959], ["Ga", 0.7477, 0.7448, 0.0898], ["Sb", 0.122, 0.3726, 0.0439], ["Sb", 0.3735, 0.1303, 0.0435], ["Sb", 0.1271, 0.8746, 0.0495], ["Sb", 0.3857, 0.6389, 0.047], ["Sb", 0.6195, 0.3663, 0.0515], ["Sb", 0.8734, 0.1124, 0.0477], ["Sb", 0.6289, 0.882, 0.0382], ["Sb", 0.8694, 0.6047, 0.0405], ["Ga", 0.9872, 0.2423, 0.9992], ["Ga", 0.2634, 0.9823, 0.0001], ["Ga", 0.9861, 0.763, 0.0049], ["Ga", 0.2717, 0.4953, 0.0064], ["Ga", 0.4657, 0.2915, 0.9989], ["Ga", 0.7869, 0.977, 0.9882], ["Ga", 0.4686, 0.7918, 0.9927], ["Ga", 0.7784, 0.4119, 0.9991], ["O", 0.3742, 0.1538, 0.8032], ["O", 0.0672, 0.0643, 0.7528], ["O", 0.9563, 0.7975, 0.5665], ["Zr", 0.6627, 0.4473, 0.5647], ["O", 0.4878, 0.9529, 0.5254], ["O", 0.525, 0.0736, 0.7316], ["O", 0.3925, 0.5836, 0.5783], ["Zr", 0.162, 0.3817, 0.6185], ["O", 0.1643, 0.3628, 0.6825], ["Zr", 0.8607, 0.1702, 0.9179], ["O", 0.8652, 0.87, 0.6947], ["O", 0.4216, 0.5261, 0.664], ["O", 0.4002, 0.1578, 0.6722], ["O", 0.2532, 0.1554, 0.74], ["Zr", 0.4489, 0.2766, 0.8362], ["Zr", 0.9586, 0.1197, 0.8048], ["O", 0.3335, 0.7738, 0.8962], ["O", 0.2393, 0.5633, 0.9557], ["Zr", 0.8923, 0.4009, 0.7559], ["O", 0.6322, 0.1416, 0.5064], ["O", 0.8558, 0.0359, 0.7688], ["Zr", 0.4157, 0.2029, 0.7373], ["O", 0.2296, 0.9036, 0.804], ["Zr", 0.5561, 0.0933, 0.6665], ["Zr", 0.5908, 0.7162, 0.7436], ["O", 0.4732, 0.9466, 0.8889], ["O", 0.9071, 0.8268, 0.8529], ["O", 0.9098, 0.4894, 0.8905], ["Zr", 0.7323, 0.2653, 0.8294], ["O", 0.1741, 0.859, 0.7287], ["O", 0.9565, 0.4192, 0.5228], ["O", 0.3598, 0.3911, 0.9771], ["O", 0.2448, 0.0628, 0.8683], ["O", 0.9987, 0.7126, 0.6917], ["Zr", 0.8044, 0.1966, 0.6694], ["O", 0.1738, 0.0168, 0.5932], ["O", 0.1684, 0.3295, 0.9131], ["O", 0.1149, 0.752, 0.6153], ["Zr", 0.7055, 0.8493, 0.6759], ["Zr", 0.5761, 0.54, 0.8265], ["O", 0.2448, 0.5571, 0.8805], ["O", 0.3636, 0.3718, 0.4982], ["Zr", 0.2032, 0.7949, 0.6694], ["Zr", 0.9517, 0.8232, 0.9168], ["O", 0.0079, 0.1574, 0.9522], ["O", 0.0548, 0.0028, 0.8337], ["O", 0.7842, 0.4125, 0.6119], ["O", 0.0635, 0.9075, 0.666], ["Zr", 0.115, 0.2102, 0.7108], ["Zr", 0.9282, 0.3584, 0.5777], ["O", 0.5622, 0.2615, 0.6984], ["O", 0.7467, 0.0567, 0.938], ["O", 0.0591, 0.6918, 0.8711], ["Zr", 0.1047, 0.8811, 0.5645], ["O", 0.5499, 0.7327, 0.6821], ["Zr", 0.23, 0.631, 0.5867], ["O", 0.5278, 0.7316, 0.9457], ["O", 0.6715, 0.8589, 0.8883], ["O", 0.9463, 0.9894, 0.9111], ["Zr", 0.4767, 0.3689, 0.6577], ["O", 0.8943, 0.2777, 0.8092], ["O", 0.5636, 0.7659, 0.5918], ["Zr", 0.6864, 0.0335, 0.7591], ["Zr", 0.6304, 0.3747, 0.7399], ["O", 0.4441, 0.7587, 0.7649], ["O", 0.3341, 0.3437, 0.6155], ["O", 0.8561, 0.0886, 0.5392], ["Zr", 0.7777, 0.5712, 0.9102], ["O", 0.6897, 0.9963, 0.571], ["Zr", 0.2552, 0.5183, 0.8162], ["Zr", 0.012, 0.9192, 0.7254], ["Zr", 0.3006, 0.0592, 0.6339], ["O", 0.5306, 0.3785, 0.5966], ["O", 0.3256, 0.7301, 0.6271], ["O", 0.0118, 0.4496, 0.6132], ["O", 0.2756, 0.3565, 0.8425], ["O", 0.0695, 0.2576, 0.5869], ["O", 0.7426, 0.6854, 0.6969], ["O", 0.62, 0.5361, 0.8896], ["O", 0.8374, 0.7098, 0.9276], ["O", 0.667, 0.1776, 0.6284], ["O", 0.9667, 0.1481, 0.6763], ["Zr", 0.7641, 0.5293, 0.6583], ["O", 0.492, 0.3211, 0.7762], ["Zr", 0.7327, 0.1549, 0.5669], ["O", 0.7957, 0.6287, 0.8489], ["O", 0.6242, 0.4549, 0.6846], ["O", 0.7086, 0.4647, 0.953], ["O", 0.7428, 0.5715, 0.5419], ["O", 0.5621, 0.2704, 0.9572], ["O", 0.8631, 0.3037, 0.9741], ["Zr", 0.2716, 0.495, 0.6978], ["O", 0.1684, 0.1557, 0.6534], ["O", 0.0111, 0.3032, 0.7411], ["O", 0.7841, 0.8386, 0.6161], ["Zr", 0.1091, 0.3152, 0.855], ["O", 0.0832, 0.4633, 0.8315], ["O", 0.741, 0.3094, 0.5359], ["O", 0.6335, 0.5766, 0.6139], ["O", 0.1369, 0.8752, 0.8932], ["O", 0.3726, 0.3586, 0.7074], ["O", 0.797, 0.113, 0.8569], ["O", 0.9576, 0.971, 0.602], ["O", 0.7326, 0.7994, 0.532], ["O", 0.3605, 0.8888, 0.9711], ["O", 0.8653, 0.5178, 0.7086], ["O", 0.4511, 0.0491, 0.607], ["O", 0.5692, 0.1651, 0.8592], ["Zr", 0.7514, 0.7906, 0.834], ["O", 0.5982, 0.3693, 0.8439], ["O", 0.2187, 0.7715, 0.5407], ["Zr", 0.9469, 0.7941, 0.6361], ["Zr", 0.9607, 0.5769, 0.8434], ["Zr", 0.1945, 0.686, 0.9141], ["Zr", 0.2223, 0.0747, 0.8004], ["Zr", 0.61, 0.3674, 0.913], ["O", 0.7528, 0.291, 0.8957], ["O", 0.1221, 0.2025, 0.8099], ["Zr", 0.8853, 0.6778, 0.7345], ["O", 0.2029, 0.5435, 0.6405], ["O", 0.6478, 0.8796, 0.7337], ["O", 0.8663, 0.8993, 0.4876], ["O", 0.8463, 0.6437, 0.6235], ["O", 0.6755, 0.9553, 0.8178], ["Zr", 0.4764, 0.6625, 0.6324], ["O", 0.9926, 0.8066, 0.774], ["O", 0.2348, 0.4911, 0.7576], ["Zr", 0.0831, 0.8342, 0.8277], ["O", 0.9305, 0.5591, 0.7809], ["O", 0.053, 0.9702, 0.5194], ["O", 0.7872, 0.3153, 0.7124], ["Zr", 0.5448, 0.9285, 0.5812], ["O", 0.7546, 0.7358, 0.7758], ["O", 0.5859, 0.7096, 0.8372], ["O", 0.1158, 0.6092, 0.5056], ["O", 0.2215, 0.4684, 0.5653], ["O", 0.8691, 0.2033, 0.6078], ["Zr", 0.8467, 0.9256, 0.5528], ["O", 0.591, 0.9411, 0.6477], ["O", 0.066, 0.7379, 0.9545], ["Zr", 0.2827, 0.7692, 0.7633], ["O", 0.2019, 0.6864, 0.807], ["Zr", 0.2961, 0.4231, 0.9151], ["O", 0.2666, 0.6756, 0.71], ["Zr", 0.3872, 0.4262, 0.5624], ["Zr", 0.0333, 0.1127, 0.6169], ["Zr", 0.0891, 0.0585, 0.9032], ["O", 0.7415, 0.4047, 0.7868], ["Zr", 0.3102, 0.9399, 0.9053], ["O", 0.6761, 0.1913, 0.7789], ["Zr", 0.7258, 0.695, 0.5812], ["O", 0.7252, 0.071, 0.6952], ["O", 0.8966, 0.8721, 0.9784], ["Zr", 0.5189, 0.7853, 0.8898], ["O", 0.4198, 0.5279, 0.8249], ["O", 0.2124, 0.0271, 0.9478], ["Zr", 0.6535, 0.0265, 0.8746], ["O", 0.9992, 0.189, 0.8747], ["O", 0.5317, 0.4728, 0.5256], ["O", 0.4391, 0.3571, 0.8951], ["O", 0.595, 0.5529, 0.7628], ["O", 0.301, 0.9261, 0.6638]]}, "definitions": "The barrier for holes is the channel's valence edge less the insulator's, and that for electrons is the insulator's conduction edge less the channel's. By our own rule, the glass's valence edge passes over one filled level for every 20 anions, which in oxides usually puts it 0.2 to 0.7 eV under the highest, and with nitrogen can put it further. Its conduction edge passes over up to as many empty levels that are spread over fewer than ten atoms.", "run_times": ["r²SCAN and HSE06 on the channel's crystal in our DFT code (8 atoms): 64 s on 16 vCPUs (AMD EPYC).", "melt, quench and vibrations of the glass with PET-MAD, 6 runs (99 atoms): 888 to 1,535 s each on 4 vCPUs (AMD EPYC, Intel Xeon).", "r²SCAN relaxation of the glass in our DFT code, 6 runs (99 atoms): 70 to 394 s each on 16 vCPUs (AMD EPYC, Intel Xeon).", "levels of the glass in our DFT code, once with HSE06 and twice with dielectric-dependent PBE0, 6 runs (99 atoms): 195 to 486 s each on 16 vCPUs (AMD EPYC, Intel Xeon).", "melt and quench of the insulator on the channel with PET-MAD, 10 runs (250 atoms): 532 to 1,293 s each on 16 vCPUs (AMD EPYC, Intel Xeon).", "r²SCAN relaxation of the stack in our DFT code, 10 runs (250 atoms): 265 to 673 s each on 16 vCPUs (AMD EPYC, Intel Xeon)."]}